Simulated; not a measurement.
{"formula": "CeO2", "space_group": "Fm-3m", "property": "point defect", "of": {"defect": "Nb on Ce's site"}, "method": {"name": "r²SCAN supercell at one k-point, searched from several starting structures in PBEsol, relaxed in VASP, given its energies by single points in our DFT code, corrected for its size, and set against HSE06's band edges, with VASP's changes of energy in a larger supercell of 117 atoms", "program": "VASP 6.6.1 for the supercells' structures, with our DFT code for their energies, our DFT code for the band edges and the permittivity, and pydefect 0.10.1 for the correction", "known_error": "Twenty donors' levels were 0.15 eV from measured ones on average, but the seven deeper than 0.1 eV were 0.4 off and the worst 1.4; formation energies were 0.5 eV off for Schottky and Frenkel pairs, nearly all in halides, and a like calculation of neutral oxygen vacancies was 0.8 eV off; those tests had no larger supercell. All those tests but the oxygen vacancies' had VASP's energies for the supercells, and not our DFT code's. The cells weren't relaxed again in our DFT code, which would usually change the energies only slightly."}, "notes": ["Charges from +2 to −1 were calculated, in a supercell of 60 atoms whose images lie 10.2 Å apart. There, at one mean-value k-point, away from Γ, VASP relaxed nine defect structures with PBEsol, and then, with r²SCAN, the best at each charge that the defect held. A relaxation stops, often at its first step in the second functional, once it is predicted to gain under 4 meV more in the first or 8 meV in the second, and that gain is counted. One that runs out of steps may have up to 50 meV left. The size correction (after Kumagai and Oba) uses a static permittivity of 29.", "Places off the site weren't searched at a charge of +1, and so small an ion may lie lower at one. Only the nearest neighbours are listed, so longer bonds may be left out. HSE06 often makes so wide a gap too narrow, by a few tenths of an eV or, in the widest, by over 2 eV, so levels may lie further from one edge or both than is given, and one just inside the true gap may be missed. The edges' error also passes into the formation energies of charged states, and of those with a shallow or localised carrier.", "The remaining notes are on the crystal's structure and ground state.", "The gap in r²SCAN is typically 20 to 30% too narrow, by our tests."], "caution": "Some of these results are doubtful; see the notes after them.", "structure": {"cell": {"a": 5.438}, "sites": [["Ce", "4a", 0, 0, 0], ["O", "8c", 0.25, 0.25, 0.25]], "relaxed_in": "r²SCAN", "starting_structure": "a measured one from the Crystallography Open Database"}, "values": {"host_band_gap_eV": 3.51, "stable_charges": [1], "further_charges_may_be_stable": true, "transition_levels": [], "formation_energy_with_fermi_level_at_valence_band_top_eV": {"+1": -1.85}, "formation_energy_with_fermi_level_in_mid_gap_eV": -0.1, "growth_for_these_energies": {"favours_the_defect": "most", "chemical_potentials_from_elements_at_0_K_eV": {"Nb": -5.39, "Ce": -7.38}, "in_equilibrium_with": ["solid CeNbO₄ from the Materials Project"]}}, "ground_state": {"method": "r²SCAN", "program": "our DFT code", "energy_above_hull_meV_per_atom": 0, "magnetic_order": "none"}, "notes_on_the_results": {"notes": ["Aligned by the mean electrostatic potential, HSE06's valence-band top lies 0.56 eV below r²SCAN's, and its conduction-band bottom 0.79 eV above r²SCAN's, whose gap is 2.16 eV with the supercell's settings. Unless it is said below, a deep level stays put while those edges move, so its depth changes by that edge's shift.", "The formation energies and levels are from single points in our DFT code with r²SCAN, at the same k-point, on the structures that VASP relaxed: the perfect cell's and the defect's at charges of +2 and +1, and also as the trapped electron distorts it. The elements' energies are our DFT code's too, as the chemical potentials are. The structures, the spins, the orbitals that decide which states count, the changes in the larger supercell and the relaxation that follows a capture are VASP's. So are r²SCAN's own gap and band edges above, and the energy by which the perfect crystal traps a carrier, which therefore compares only roughly with the energies here.", "With r²SCAN, VASP also relaxed the states that are stable or nearly so in a larger supercell, of 117 atoms whose images lie 12.8 Å apart, and corrected them likewise. That changed their energies by +0.07 eV at +2, +0.03 eV at +1 and +0.11 eV at 0 with the electron trapped. The results include those changes, while the structures, the relaxation that follows a capture and any other state's energy are the first cell's. Counting from the valence-band top, the first cell alone gave (+2/+1) at 0.59 eV; (+1/0) at 3.08 eV. Not all of that is settled.", "It isn't known whether the defect can turn negative.", "At a charge of +1, it has 7 O at 1.96 to 2.54 Å, where Ce had 8 O at 2.35 Å (of which 1 O is now 2.63 Å away). At a charge of +2, with one unpaired electron and 46% of the atoms' spin on one O, it has 7 O at 1.94 to 2.53 Å, where Ce had 8 O at 2.35 Å (of which 1 O is now 2.68 Å away). At a charge of 0 the defect has the localised electron. 89% of its orbital is on one Ce. The Ce's 8 bonds to O, of 2.34 to 2.39 Å, lengthen by 0.06 Å.", "The following capture's numbers are only for information, and aren't settled, since the energy of one of its two charges isn't. At a charge of +2 the defect can capture an electron from the conduction-band bottom, which frees 2.97 eV. The atoms then move, by 2.2 amu^½ Å in mass-weighted distance, and give 0.61 eV to phonons, so the emission peaks at 2.36 eV. Of that relaxation, 0.15 eV is the correction for the cell's size, mostly for the ions' polarisation beyond it. The motion and its forces are only those within the cell. By the forces that set off that motion, the phonons' mean energy is 47 meV, and so the Huang–Rhys factor is 13. That makes the band 0.40 eV wide at half its height in the cold, and 0.47 eV at 300 K. The two states' parabolas cross 2.3 eV up, which is the classical barrier to capture without light. Any error in HSE06's gap passes into these energies.", "Where Nb has a partly filled d or f shell, its levels are less sure, since r²SCAN misplaces such a shell. Much of the conduction-band bottom lies on Ce, whose 4f levels r²SCAN misplaces, so the defect's levels are less sure than usual. At a charge of −1 the extra electrons spread widely from each of the search's usual starting structures that settled in PBEsol, whose conduction band lies too low. A DX centre isn't ruled out.", "At a charge of +2 the last hole lies on the host, is repelled by the defect, and is bound by less than the valence-band top moves from r²SCAN to HSE06, so that charge isn't counted. An electron traps itself beside it by 0.36 eV, and in the perfect crystal by 0.26 eV, both by VASP, so the defect hardly binds it, and the energy and levels at a charge of 0 aren't counted. Whether a charge more positive than +1 is stable isn't known, since that turns on an energy that this method can't give.", "These numbers aren't settled, and are only for information. With the Fermi level at the valence-band top, the formation energy came out at −2.40 eV at a charge of +2 and 1.30 eV at 0. A localised carrier's energy is from an orbital of the distorted cell without it, and moves with its band edge from r²SCAN to HSE06. Counted from the valence-band top, the runs put the level (+2/+1) at 0.55 eV and the level (+1/0) at 3.15 eV.", "O₂ is taken as no richer than at 1000 K and 1 bar, and all else is at 0 K. With the Fermi level less than 1.85 eV above the valence-band top its energy is below zero, so it would form until it had pushed the Fermi level back."]}, "run_times": {"this_property": ["Our DFT code, r²SCAN single point, 5 runs: from 2 s (3 atoms, 6×6×6 k-mesh) to 1.9 min (60 atoms, 1 k-point) on 4 vCPUs, summing to 5.7 min.", "Our DFT code, HSE06 single point with band energies (3 atoms, 6×6×6 k-mesh, bands at 4 k-points): 15 s on 16 vCPUs (AMD EPYC).", "Our DFT code, r²SCAN single point with band energies, 2 runs (3 atoms, 432 k-points): 2 s (bands at 30 k-points) and 3 s (bands at 4 k-points) on 4 vCPUs.", "Our DFT code, r²SCAN DFPT Γ-point phonons, permittivity and Born charges with their ground state (3 atoms, 7×7×7 k-mesh, 8×8×8 k-mesh for the field's response in a reduced basis, 12×12×12 k-mesh for the sum of the electric susceptibility): 41 s on 4 vCPUs (AMD EPYC).", "pydefect, finite-size charge corrections, 20 runs: 2 to 4 s each on 4 vCPUs, summing to 48 s.", "Its runs, timed or not, include those on the perfect crystal, and any on an element, but not those behind its hull of competing phases."]}}